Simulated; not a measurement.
{"formula": "NaTlPuBr6", "space_group": "P-31c", "property": "magnetic ground state among collinear orders", "method": {"name": "r²SCAN+rVV10", "program": "dft", "known_error": "On compounds of Ce, Yb and the actinides in our tests, it told rightly whether a magnet has a net moment or is an antiferromagnet in 29 of 41, and gave moments to 30 of 43 that have no magnetic order."}, "notes": ["The moments are spins alone, and a site's is that within a sphere whose radius is about 0.4 of its atom's shortest bond.", "The values with spin–orbit coupling rest on a further run, with no atom moved and the spins started along c. All the others leave it out. A small change in an actinide's spin doesn't show that the coupling matters little.", "A partly filled 5f shell has several states in r²SCAN, and a calculation can end in one that is up to 0.1 eV per atom above the lowest, with another gap and another ranking of the magnetic orders.", "The moments on plutonium are the spins alone, without the orbital moment, which opposes the spin and is usually as large or larger. The real moments on plutonium, and their order, may be quite different, or they may vanish. With five 5f electrons plutonium's real moment is about 1 μB at most, and with six it is zero, so a larger spin here doesn't mean a larger real moment.", "r²SCAN puts the filled 5f levels of plutonium too high and the empty ones too low, so the real gap may be much wider than r²SCAN's, as it was by 1.5 to 2 eV in our tests of three dioxides."], "caution": "Some of these results are doubtful; see the notes after them.", "values": {"magnetic_order": "ferromagnetic", "kind_of_order_is_decided_in_this_method": false, "net_moment_μB_per_formula_unit": 4.0, "magnetisation_T": 0.15, "site_moments_μB": {"Pu": 4.03, "Br": -0.04}, "with_spin_orbit": {"sizes_of_spin_moments_μB": {"Pu": 3.82}, "net_spin_moment_μB_per_formula_unit": 3.86}, "without_it_on_the_same_k_points": {"sizes_of_spin_moments_μB": {"Pu": 4.03}, "net_spin_moment_μB_per_formula_unit": 4.0}, "list_of_orders": [{"order": "parallel spins", "energy_meV_per_magnetic_atom": 0}, {"order": "spins opposed in none of the Pu–Pu pairs at 7.32 Å and half at 8.08 Å", "energy_meV_per_magnetic_atom": 0.4}, {"order": "spins opposed in none of the Pu–Pu pairs at 7.32 Å and all at 8.08 Å", "energy_meV_per_magnetic_atom": 0.9}, {"order": "spins opposed in 2/3 of the Pu–Pu pairs at 7.32 Å and 2/3 at 8.08 Å", "energy_meV_per_magnetic_atom": 0.9}]}, "structure": {"cell": {"a": 7.315, "c": 13.768}, "sites": [["Na", "2c", "1/3", "2/3", 0.25], ["Tl", "2b", 0, 0, 0], ["Pu", "2d", "2/3", "1/3", 0.25], ["Br", "12i", 0.0179, 0.3773, 0.6304]], "relaxed_in": "r²SCAN+rVV10", "starting_structure": "a calculated one from the Alexandria database"}, "ground_state": {"method": "r²SCAN+rVV10", "program": "dft", "energy_above_hull_meV_per_atom": 28}, "notes_on_the_results": {"notes": ["By their coarse meshes of k-points, the list's energies can be several meV off.", "The magnetic order is undecided, since the lowest states are too close to rank with confidence. One of them has opposed spins and no net moment, and the values are for another. The spins lie 7.3 Å or more apart and hardly couple, so they would be paramagnetic at all but the lowest temperatures.", "This is the lowest state found from six collinear starts. The list's distances and energies, per Pu, are from rougher runs with fewer k-points, on the structure relaxed from parallel spins. With the full k-points, and relaxed only where that promised a gain, the best other state lies 0.4 meV per Pu higher. The gap depends on the order: in r²SCAN+rVV10 and on the same k-points, another state, with opposed spins and no net moment, has a gap that is 0.05 eV wider. The list leaves out further states, from +1.0 up."]}}